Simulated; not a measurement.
{"formula": "BaCu2(PO4)2·H2O", "space_group": "P2_12_12_1", "property": "relaxed structure and formation energy", "method": {"name": "r²SCAN", "program": "dft", "known_error": "On oxides and halides in our tests, it missed measured formation enthalpies by 0.07 eV per atom and volumes by 1% on average. Its competing phases and elements may have used any of our builds. Put on one zero, their energies agreed within 0.13 meV per atom in nine of ten, but about one magnetic run in fifty ended in another state."}, "notes": ["The hull is built from a list of measured and predicted phases of these elements, in the same method. Most of those were relaxed by a learned potential and then loosely by DFT, which in a few left the potential's cell as it was.", "In our tests the cohesive energies of 22 transition metals missed by 0.4 eV per atom on average, and a compound carries its elements' errors in proportion.", "A label such as Cu1 counts that element's sites, in the structure's order.", "The formation energy is relative to bcc Ba, fcc Cu, H₂ molecules, black P (measured enthalpies usually start from red P or else from white P, which lies higher) and O₂ molecules.", "Our list of phases has no other structure of this formula, so none was compared.", "Its gap is called direct or indirect in the zone of the magnetic cell, which is twice as large as the crystal's primitive cell and folds its bands.", "r²SCAN can choose the wrong magnetic order, or give one to a crystal that really has none."], "caution": "Some of these results are doubtful; see the notes after them.", "values": {"formation_energy_eV_per_atom": -1.978, "energy_above_hull_meV_per_atom": 0, "cohesive_energy_eV_per_atom": 4.91, "band_gap_eV": 1.74, "gap_is_direct": false, "least_direct_gap_eV": 1.76, "density_g_per_cm3": 4.26, "volume_Å3_per_atom": 11.5, "magnetic_order": "antiferromagnetic", "kind_of_order_is_decided_in_this_method": true, "net_moment_μB_per_formula_unit": 0.0, "dimensions_of_bonding": 3, "is_polar": false, "nearest_neighbours_Å": {"H–O": 0.97, "P–O": 1.51, "Cu–O": 1.91, "Ba–O": 2.73}, "neighbours": {"Ba": "11 O at 2.73 to 3.24 Å [1 more O at 3.70 Å]", "Cu1": "5 O (4 at 1.91 to 2.02 and 1 at 2.48 Å) [distorted CuO₅ square pyramid]", "Cu2": "5 O (4 at 1.92 to 2.00 and 1 at 2.27 Å) [distorted CuO₅ square pyramid]", "H1 and H2": "1 O at 0.97 to 0.98 Å, facing 1 O at 1.78 to 1.85 Å (O–H···O 173 to 174°)", "P1 and P2": "4 O at 1.51 to 1.59 Å", "O1, O5, O7 and O9": "1 P at 1.53 to 1.55 Å, 1 Cu at 1.91 to 1.99 Å (P–O–Cu 129 to 132°) and 1 Ba at 2.73 to 2.86 Å", "O2": "2 H at 0.97 and 0.98 Å (105° apart) and 2 Cu at 2.27 and 2.48 Å (Cu–O–Cu 84°)", "O3": "1 P at 1.51 Å and 2 Ba at 2.87 and 3.14 Å", "O4": "1 P at 1.51 Å and 3 Ba (1 at 2.74, 1 at 3.13 and 1 at 3.24 Å)", "O6 and O8": "1 P at 1.58 to 1.59 Å, 2 Cu at 1.95 to 2.02 Å and 1 Ba at 3.04 to 3.15 Å"}, "shortest_distances_of_other_pairs_Å": {"Cu–Cu": 3.2, "Ba–P": 3.48, "Ba–Cu": 3.79}, "lowest_mixture_of_other_formulas": [{"formula": "Cu9O2(PO4)4(OH)2", "space_group": "P-1", "share_of_atoms": 0.438, "formation_energy_eV_per_atom": -1.475, "structure_is_from": "the Materials Project"}, {"formula": "BaHPO4", "space_group": "Pnma", "share_of_atoms": 0.35, "formation_energy_eV_per_atom": -2.607, "structure_is_from": "the Materials Project"}, {"formula": "BaCuP2O7", "space_group": "P-1", "share_of_atoms": 0.138, "formation_energy_eV_per_atom": -2.443, "structure_is_from": "the Materials Project"}, {"formula": "H2O", "space_group": "Cmc2_1", "share_of_atoms": 0.075, "formation_energy_eV_per_atom": -1.045, "structure_is_from": "the Materials Project"}], "energy_above_that_mixture_meV_per_atom": -6}, "measured": ["Measured at an unlisted temperature: a = 5.163 Å, b = 9.730 Å and c = 14.574 Å (Yang et al., Dalton Transactions, 2016; COD 7037889). The relaxed volume is 0.5% larger. In the measured cell, the relaxed fractional coordinates put every atom but H within 0.04 Å of its measured place, and every H within 0.29 Å. A measured place of H is often rough, above all where it was found with X-rays, which hardly see H and put it too near the atom that it is bonded to.", "Measured: volume 11.44 Å³/atom (293 K, diffraction)."], "structure": {"cell": {"a": 5.159, "b": 9.74, "c": 14.649}, "sites": [["Ba", "4a", 0.005, 0.0219, 0.4643], ["Cu", "4a", 0.0202, 0.7523, 0.2601], ["Cu", "4a", 0.1006, 0.9872, 0.7195], ["H", "4a", 0.016, 0.0817, 0.0863], ["H", "4a", 0.1391, 0.4811, 0.3524], ["P", "4a", 0.0139, 0.7761, 0.8663], ["P", "4a", 0.0197, 0.6975, 0.6233], ["O", "4a", 0.0093, 0.354, 0.8757], ["O", "4a", 0.0139, 0.0397, 0.1472], ["O", "4a", 0.0249, 0.1362, 0.9702], ["O", "4a", 0.0509, 0.8232, 0.9633], ["O", "4a", 0.0576, 0.6192, 0.8602], ["O", "4a", 0.1912, 0.1341, 0.8093], ["O", "4a", 0.2107, 0.3467, 0.1593], ["O", "4a", 0.2246, 0.8452, 0.8024], ["O", "4a", 0.245, 0.6794, 0.1686]], "relaxed_in": "r²SCAN", "before_relaxation": {"source": "a measured one from the Crystallography Open Database", "space_group": "P2_12_12_1", "cell": {"a": 5.163, "b": 9.73, "c": 14.574}, "sites": [["Ba", "4a", 0.0027, 0.0207, 0.4638], ["Cu", "4a", 0.0189, 0.7514, 0.26], ["Cu", "4a", 0.1003, 0.9882, 0.7201], ["H", "4a", 0.024, 0.055, 0.093], ["H", "4a", 0.118, 0.489, 0.353], ["P", "4a", 0.0136, 0.7778, 0.8673], ["P", "4a", 0.0174, 0.6985, 0.6227], ["O", "4a", 0.0115, 0.3547, 0.8751], ["O", "4a", 0.0161, 0.037, 0.1476], ["O", "4a", 0.0236, 0.1389, 0.9715], ["O", "4a", 0.0471, 0.8245, 0.9641], ["O", "4a", 0.0541, 0.6211, 0.8606], ["O", "4a", 0.1942, 0.1342, 0.8113], ["O", "4a", 0.2154, 0.3458, 0.1603], ["O", "4a", 0.2265, 0.8459, 0.8043], ["O", "4a", 0.2475, 0.6767, 0.1697]]}}, "notes_on_the_results": {"notes": ["DFT reaches this structure both by itself and after a learned potential has taken the relaxation's first steps. No distortion of lower symmetry was looked for, except any that an order of spins or orbitals brings, so the crystal may be unstable against one.", "Through its 11 O, Ba shares edges with 4 Ba, 4 Cu and 5 P, and a corner with 1 P. Through its 5 O, each Cu shares edges with 2 Ba and 1 Cu, and corners with 1 Cu (Cu–O–Cu 110°) and 4 P. Through its 4 O, P1 shares edges with 3 Ba, and corners with 4 Cu. Through its 4 O, P2 shares edges with 2 Ba, and corners with 1 Ba and 4 Cu.", "The relaxed crystal is itself among the listed phases, one from the Materials Project, and the Materials Project or the COD lists a sample in its space group.", "Without a U, the gap in r²SCAN of a compound with moments on an open d shell can be several times too narrow."]}, "run_times": {"relaxation_and_ground_state": ["The learned potential PET-MAD, first guess at the structure, which DFT may not use (64 atoms): 34 s on 4 vCPUs (AMD EPYC).", "r²SCAN single point, 52 runs (spin-polarised): from 13 s (64 atoms, 8 k-points, light settings) to 2.5 min (128 atoms, 36 k-points) on 16 vCPUs (AMD EPYC), summing to 21 min.", "r²SCAN single point (64 atoms, 8 k-points, light settings): 30 s on 4 vCPUs (AMD EPYC).", "r²SCAN relaxation, 3 runs (spin-polarised, 7 steps): from 44 s (64 atoms, 8 k-points) to 2.0 min (128 atoms, 8 k-points) on 16 vCPUs (AMD EPYC), summing to 4.1 min.", "r²SCAN single point with band energies, 2 runs (128 atoms, 36 k-points, spin-polarised): 5.8 min (bands at 21 k-points) and 8.9 min (bands at 40 k-points) on 16 vCPUs (AMD EPYC).", "Together these used 11 vCPU-hours."]}}